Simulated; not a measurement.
{"formula": "Fe2ScTiO6", "space_group": "R3", "property": "relaxed structure and formation energy", "method": {"name": "r²SCAN+U (U = 2.5 eV on Fe and 1.4 eV on Ti)", "program": "dft", "known_error": "On oxides and halides with a U in our tests, it missed measured formation enthalpies by 0.03 eV per atom and volumes by 1% on average. Its competing phases and elements may have used any of our builds. Put on one zero, their energies agreed within 0.13 meV per atom in nine of ten, but about one magnetic run in fifty ended in another state."}, "notes": ["A learned potential took the relaxation's first steps, and DFT finished it. No distortion of lower symmetry was looked for, except any that an order of spins or orbitals brings, so the crystal may be unstable against one.", "The hull is built from a list of measured and predicted phases of these elements, in the same method. Most of those were relaxed by a learned potential and then loosely by DFT, which in a few left the potential's cell as it was.", "The energies of the metals with a U, and of O₂, F₂ and Cl₂, each have a shift that is fitted to measured formation enthalpies.", "A label such as Fe1 counts that element's sites, in the structure's order.", "Our list of phases has no other structure of this formula, so none was compared.", "In our tests on oxides, the gap in r²SCAN with a U missed measured ones by 0.5 eV on average, and was about as often too wide as too narrow.", "r²SCAN+U can choose the wrong magnetic order, or give one to a crystal that really has none."], "caution": "Some of these results are doubtful; see the notes after them.", "values": {"formation_energy_eV_per_atom": -2.668, "energy_above_hull_meV_per_atom": 41, "band_gap_eV": 1.0, "gap_is_direct": false, "least_direct_gap_eV": 1.9, "density_g_per_cm3": 4.66, "volume_Å3_per_atom": 10.71, "magnetic_order": "ferrimagnetic", "kind_of_order_is_decided_in_this_method": true, "net_moment_μB_per_formula_unit": 1.0, "dimensions_of_bonding": 3, "is_polar": true, "nearest_neighbours_Å": {"Ti–O": 1.91, "Fe–O": 2.0, "Sc–O": 2.03}, "neighbours": {"Fe1": "6 O (3 at 2.00 and 3 at 2.08 Å) [FeO₆ octahedron, angles 77 to 102°]", "Fe2": "6 O (3 at 2.04 and 3 at 2.25 Å) [FeO₆ octahedron, angles 81 to 106°]", "Sc": "6 O (3 at 2.03 and 3 at 2.20 Å) [ScO₆ octahedron, angles 83 to 102°]", "Ti": "6 O (3 at 1.91 and 3 at 2.06 Å) [TiO₆ octahedron, angles 78 to 101°]", "O1": "1 Ti at 1.91 Å, 2 Fe at 2.00 and 2.25 Å and 1 Sc at 2.20 Å", "O2": "1 Sc at 2.03 Å, 2 Fe at 2.04 and 2.08 Å and 1 Ti at 2.06 Å"}, "shortest_distances_of_other_pairs_Å": {"Fe–Ti": 2.86, "Fe–Sc": 2.91, "Fe–Fe": 3.74, "Sc–Ti": 3.77}, "lowest_mixture_of_other_formulas": [{"formula": "Sc2TiO5", "space_group": "Cmc2_1", "share_of_atoms": 0.4, "formation_energy_eV_per_atom": -3.709, "structure_is_from": "the Materials Project"}, {"formula": "Fe3O4", "space_group": "Imma", "share_of_atoms": 0.35, "formation_energy_eV_per_atom": -1.65, "structure_is_from": "the Materials Project"}, {"formula": "FeTiO3", "space_group": "P-1", "share_of_atoms": 0.25, "formation_energy_eV_per_atom": -2.592, "structure_is_from": "the Materials Project"}], "energy_above_that_mixture_meV_per_atom": 41}, "structure": {"cell": {"a": 5.182, "c": 13.82}, "sites": [["Fe", "3a", 0, 0, 0], ["Fe", "3a", 0, 0, 0.4952], ["Sc", "3a", 0, 0, 0.706], ["Ti", "3a", 0, 0, 0.2069], ["O", "9b", 0.0146, 0.3362, 0.2697], ["O", "9b", 0.0487, 0.6751, 0.7713]], "relaxed_in": "r²SCAN+U (U = 2.5 eV on Fe and 1.4 eV on Ti)", "before_relaxation": {"source": "a calculated one from the Alexandria database", "space_group": "R3", "cell": {"a": 5.238, "c": 13.976}, "sites": [["Fe", "3a", 0, 0, 0], ["Fe", "3a", 0, 0, 0.4919], ["Sc", "3a", 0, 0, 0.7046], ["Ti", "3a", 0, 0, 0.2069], ["O", "9b", 0.014, 0.3335, 0.2683], ["O", "9b", 0.0518, 0.6799, 0.7695]]}}, "notes_on_the_results": {"notes": ["Through its 6 O, Fe1 shares a face with 1 Ti, edges with 3 Sc, and corners with 6 Fe (Fe–O–Fe 128 to 130°) and 3 Ti. Through its 6 O, Fe2 shares a face with 1 Sc, edges with 3 Ti, and corners with 6 Fe (Fe–O–Fe 128 to 130°) and 3 Sc. Through its 6 O, Sc shares a face with 1 Fe, edges with 3 Fe, and corners with 3 Fe and 6 Ti. Through its 6 O, Ti shares a face with 1 Fe, edges with 3 Fe, and corners with 3 Fe and 6 Sc.", "The formation energy is relative to Fe's fitted energy, hcp Sc (ferromagnetic in r²SCAN, unlike the real metal; the moments lower that metal by about 40 meV per Sc atom), Ti's fitted energy and O₂'s fitted energy.", "Occupations of the d shells' natural orbitals, out of 1 for each spin, with U = 2.5 eV on Fe and 1.4 eV on Ti: Fe1, majority 1.00 × 3, 0.99 × 2 and minority 0.26 × 2, 0.10, 0.09 × 2; Fe2, majority 1.00 × 2, 0.99 × 3 and minority 0.95, 0.12 × 2, 0.04 × 2; Ti, majority 0.29 × 2, 0.18 × 2, 0.17 and minority 0.29 × 2, 0.17, 0.15 × 2.", "The electrons with a U may settle in several states, and this is the lowest that a search found in this cell.", "The band gap runs from the top of the valence bands at a point near k = (0.44, −0.17, 1.15) in the majority spin to the bottom of the conduction bands at Γ in the other. The least direct gap within one spin lies at a point near k = (0.41, 0.18, 0.39). Here k is in the reciprocal axes of the conventional cell."]}, "run_times": {"relaxation_and_ground_state": ["The learned potential PET-OMat, first guess at the structure, which DFT may not use (10 atoms): 10 s on 4 vCPUs (AMD EPYC).", "r²SCAN+U single point, 13 runs: from 6 s (10 atoms, 5×5×5 k-mesh, light settings) to 36 s (10 atoms, 7×7×7 k-mesh, spin-polarised) on 4 vCPUs (AMD EPYC), summing to 3.6 min.", "r²SCAN+U single point, 5 runs (spin-polarised): from 13 s (10 atoms, 8×8×8 k-mesh) to 30 s (20 atoms, 64 k-points, light settings) on 16 vCPUs (AMD EPYC), summing to 1.9 min.", "r²SCAN+U search for the lowest filling of the orbitals, 2 runs (10 atoms, 3×3×3 k-mesh, spin-polarised, light settings): 8 to 43 s each on 4 vCPUs (AMD EPYC).", "r²SCAN+U relaxation, 3 runs (spin-polarised): from 14 s (10 atoms, 98 k-points, 7 steps) to 54 s (20 atoms, 48 k-points, 15 steps) on 16 vCPUs (AMD EPYC), summing to 86 s.", "r²SCAN+U single point with band energies, 2 runs (10 atoms, 7×7×7 k-mesh, spin-polarised): 12 s (bands at 41 k-points) and 16 s (bands at 93 k-points) on 16 vCPUs (AMD EPYC).", "Together these used 80 vCPU-minutes."]}}